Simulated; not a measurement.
{"formula": "TiIrGe", "space_group": "P-62c", "property": "orbital make-up of the electronic states", "method": {"name": "r²SCAN, with Löwdin's projections of the states", "program": "our DFT code", "known_error": "In our tests on 61 crystals, our DFT code and VASP agreed within 0.05 eV on a centre and 1 point on a share nine times in ten, but another choice of orbitals often changes a share by 10 to 60% of itself, and typically moves a centre by 0.1 eV, or by 0.3 for an early metal's d and 0.7 for a metal's p."}, "notes": ["Our DFT code projects the states on free atoms' orbitals, made orthogonal by Löwdin's method, and our own script averages over energy, so counts and shares are approximate.", "A shell's centre is the mean energy of the middle 80% of its filled states, over all its element's atoms, and its marks are the means around their 10% and 90% points. Its count includes its share of the bonds, so a formally empty shell has one too.", "Energies are from the Fermi level, and states are counted down to −12 eV, or −17 for Ti 3d, Ge 4s and Ge 4p. A shell may have gaps between its marks, so its centre is a mean and needn't be a level. Weight in a distant band can pull a mark far out, and the centre too.", "Densities of states are of both spins, and are converged to about 5%, except beside narrow peaks and in dips. Those at the Fermi level are averaged over about 0.1 eV, so beside a steep edge they take in its tail.", "The rest of the states lies in shells that aren't named, such as most elements' outer s, or in no orbital, as between the atoms. Most metals' empty p shells aren't projected on, so their neighbours' counts and shares take in part of that weight.", "These states are calculated without spin–orbit coupling, which would split Ir 5d."], "values": {"filled_shells": {"Ti 3d": {"electrons_per_atom": 2.8, "centre_eV": -2.36, "lower_mark_eV": -5.7, "upper_mark_eV": -0.5}, "Ir 5d": {"electrons_per_atom": 8.0, "centre_eV": -3.53, "lower_mark_eV": -5.6, "upper_mark_eV": -1.5}, "Ge 4s": {"electrons_per_atom": 1.4, "centre_eV": -9.73, "lower_mark_eV": -11.4, "upper_mark_eV": -4.2}, "Ge 4p": {"electrons_per_atom": 3.0, "centre_eV": -4.14, "lower_mark_eV": -6.9, "upper_mark_eV": -1.0}}, "states_at_the_fermi_level_per_eV_per_atom": 0.42, "mean_states_per_eV_per_atom_in_ranges_from_the_fermi_level": {"−1.5 to 0 eV": 0.59, "−0.3 to 0 eV": 0.3, "0 to 0.3 eV": 0.37, "0 to 1.5 eV": 0.84}, "shares_at_the_fermi_level_percent": {"Ti 3d": 57, "Ir 5d": 20, "Ge 4p": 12, "Ge 4s": 1, "the rest": 10}, "states_at_the_fermi_level_per_eV_per_atom_of_its_element": {"Ti 3d": 0.72, "Ir 5d": 0.25, "Ge 4s": 0.014, "Ge 4p": 0.15}}, "structure": {"cell": {"a": 6.859, "c": 6.826}, "sites": [["Ti", "6h", 0.0288, 0.4045, 0.25], ["Ir", "2b", 0, 0, 0.25], ["Ir", "4f", "1/3", "2/3", 0.54], ["Ge", "6g", 0.7228, 0, 0]], "relaxed_in": "r²SCAN", "starting_structure": "a calculated one from the Alexandria database"}, "ground_state": {"method": "r²SCAN", "program": "our DFT code", "energy_above_hull_meV_per_atom": 0, "magnetic_order": "none"}, "notes_on_the_results": {"notes": ["Within 1.5 eV of the Fermi level the density of states, per eV and atom and averaged over about 0.1 eV, is highest (1.49) at +1.25 eV. Within 1.5 eV of the Fermi level it is lowest (0.12) at +0.30 eV."]}, "run_times": {"this_property": ["Our DFT code, r²SCAN single point with density of states (18 atoms, 180 k-points, 1,210-point k-mesh for the density of states): 84 s on 16 vCPUs (Intel Xeon)."]}}